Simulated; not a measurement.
{"material": "amorphous SiO₂/largely crystalline HfO₂ with an oxide layer of 75% Ta and 25% Sc", "family": "dipole layers between amorphous silica and largely crystalline hafnia", "design": {"dopant": "Sc", "codopant": "Ta", "share": 75}, "added_cations_1e14_per_cm2": {"Sc": 1.81, "Ta": 5.44}, "method": "Learned potentials made this structure. NEP89 quenched the two films, and PET-MAD relaxed them, and then, with every mass set to 25 u, melted the middle of the stack at 5000 K, held it at 3200 K for 4.5 ps, cooled it to 1400 K in 9 ps and then to 100 K, and relaxed it. r²SCAN at 500 eV (PAW, Γ point, dipole correction) then relaxed it for up to 12 steps, towards 0.12 eV/Å. Atoms tagged 0 stayed where the potentials put them, and those tagged 2 moved as one body. The undoped stacks' and crystalline oxides' values were calculated beforehand in the DFT code, with the same PAW files. A threshold shift is the vacuum step of a blank, which is the same stack with a layer of HfO₂, less this stack's.", "check_against_measurements": "This method missed its check: for six elements, differences between mean shifts were 0.32 V off, where 0.25 was allowed and predicting no change gives 0.44. That supports a large change's direction, and not its size. The other quantities are unchecked. Measured with Sc alone, in other stacks: −0.05 V for a whole film of its oxide, with fixed charge taken out (Adachi et al., ECS Transactions 11(4), 157, 2007).", "limits": "There is no silicon channel, gate metal or fixed charge, and the layer was put at the interface by hand. The potentials have no explicit long-range electrostatics. PET-MAD's energies favour large dipoles more than r²SCAN's do, so it probably exaggerates differences between layers. The slab's free faces can set its gap. The melt's height is fixed by an assumed volume for each oxide, which the added thickness mostly repeats.", "note": "This is one small glass. Its step scatters from glass to glass by 0.6 to 1.2 V, depending on the layer, so only the mean of many is a prediction. A state's shares are as the DFT code divides it among the atoms, and another division would give other shares.", "zero_of_the_shifts": "The blank only adds HfO₂ to HfO₂, which should shift nothing, yet its vacuum step lies 0.26 ± 0.05 V from that of the stack with no layer, for an unknown cause. So the zero of these shifts is unsure by about that much, and those from the blank were mostly more negative than the measured ones. This layer's mean shift is negative from the blank and positive from the stack with no layer, so the calculation doesn't show which way it moves a threshold.", "threshold_shift_of_all_cells_V": {"mean": -0.075, "standard_error": 0.071, "cells": 124, "mean_from_the_stack_with_no_layer": 0.193}, "r2SCAN": {"vacuum_step_hafnia_less_silica_eV": 0.363, "slab_gap_eV": 2.987, "highest_filled_state_shares": {"O": 0.95, "Si": 0.0, "Hf": 0.05, "Ta": 0.0, "Sc": 0.0}, "lowest_empty_state_shares": {"O": 0.37, "Si": 0.02, "Hf": 0.04, "Ta": 0.54, "Sc": 0.03}, "threshold_shift_V": -1.952, "largest_force_left_eV_per_angstrom": 0.103, "dopants": {"Sc": {"effective_coordination_number": 4.92, "oxygen_bond_angstrom": 2.099, "share_of_its_oxygens_on_Si": 0.09, "share_of_its_oxygens_on_Hf": 0.64}, "Ta": {"effective_coordination_number": 4.9, "oxygen_bond_angstrom": 1.924, "share_of_its_oxygens_on_Si": 0.16, "share_of_its_oxygens_on_Hf": 0.64}}, "Si_O_Si_bridges": 45, "oxygens_on_one_Si": 5, "O_O_bonds": 0}, "structure_from_the_learned_potentials": {"cell_angstrom": [10.5, 10.5, 30.0], "elements": "O Si O O Si O O O O O O O Si Si O O Si Si O O Si O O O O O O Si Si O Si Si O Si Si Si O Si O O O Si Si O O O O O Si Si O O Si Si O O O O O O Si O O O O Si O O O O Si O O O O Hf O O Hf O O O O O O O Hf O O O O O O Hf O O O O Hf O O O Hf Hf O O Hf Hf O O O O O O O O Hf O Hf O Hf Hf O Hf O Hf O Hf O Hf Hf O Hf O O Hf O Hf Hf O O Hf O Hf O O O O O Ta O Sc Ta O O O O O O O Ta O O O Sc Ta O Ta O Ta", "tags": "11101010001001110000010010011111101100010101111100010010000101001011001012222211221111222121212211221211112221111112122212222121211121212221121111111111111111111111111111", "positions_angstrom": [[4.136, 3.867, 10.821], [2.187, 7.849, 12.101], [9.806, 2.597, 11.314], [10.174, 3.996, 5.445], [6.05, 1.384, 12.02], [6.128, 1.006, 5.922], [5.687, 1.524, 10.44], [4.032, 7.667, 8.546], [0.287, 7.834, 7.76], [8.171, 8.088, 8.11], [5.298, 0.093, 12.648], [9.475, 1.37, 5.836], [5.433, 10.312, 6.817], [3.19, 3.713, 9.636], [9.886, 8.393, 10.068], [9.996, 0.215, 11.095], [9.619, 8.668, 8.51], [2.504, 10.096, 7.078], [2.319, 4.42, 5.823], [2.261, 8.677, 6.276], [0.765, 8.012, 6.216], [7.025, 6.94, 10.227], [1.303, 0.606, 6.706], [10.314, 9.224, 5.605], [8.95, 8.838, 12.524], [5.412, 8.695, 6.499], [7.575, 3.194, 5.746], [2.021, 4.902, 13.278], [4.803, 9.146, 12.089], [3.607, 4.594, 13.326], [6.751, 6.71, 11.807], [8.862, 1.33, 11.06], [10.343, 4.602, 10.03], [4.936, 7.294, 7.242], [5.126, 4.284, 12.865], [0.572, 3.474, 10.89], [6.409, 2.52, 8.049], [6.594, 1.3, 9.11], [6.242, 6.45, 7.689], [1.775, 2.964, 9.835], [8.523, 5.543, 8.668], [10.08, 9.171, 11.468], [10.264, 0.127, 6.49], [8.122, 1.279, 9.616], [1.81, 6.406, 12.705], [3.473, 8.55, 12.814], [5.83, 5.377, 11.933], [5.946, 8.038, 12.295], [9.132, 2.937, 6.153], [0.816, 5.0, 6.077], [6.099, 10.469, 8.3], [2.45, 7.707, 10.497], [6.217, 2.586, 6.424], [9.75, 4.507, 8.542], [7.52, 7.322, 17.754], [9.269, 3.171, 7.757], [0.504, 5.069, 7.675], [4.152, 6.164, 6.365], [0.719, 6.55, 5.512], [4.415, 9.394, 10.523], [3.755, 4.588, 6.596], [1.31, 3.939, 12.206], [2.544, 9.824, 8.67], [3.454, 4.271, 8.16], [0.991, 8.909, 12.18], [7.463, 6.754, 8.682], [5.607, 2.703, 12.893], [7.667, 1.26, 12.155], [3.888, 0.28, 6.676], [4.923, 3.544, 6.097], [3.327, 8.687, 9.553], [9.679, 10.195, 7.952], [3.693, 0.719, 20.872], [2.694, 2.492, 22.535], [10.468, 2.484, 22.73], [4.098, 7.733, 23.025], [2.726, 0.735, 24.486], [7.978, 0.736, 24.487], [0.018, 4.103, 19.32], [10.36, 8.061, 17.354], [10.462, 5.98, 22.734], [7.972, 4.234, 24.501], [2.09, 3.936, 18.663], [9.265, 3.992, 20.887], [4.294, 2.331, 18.765], [5.334, 7.281, 16.31], [9.345, 4.231, 23.026], [2.722, 4.232, 24.496], [0.287, 0.729, 24.545], [1.298, 5.822, 16.977], [2.685, 5.978, 22.538], [9.162, 0.744, 20.911], [7.935, 5.978, 22.54], [0.065, 7.789, 19.374], [7.945, 2.494, 22.54], [10.468, 9.478, 22.726], [8.091, 8.902, 15.116], [3.733, 7.792, 20.955], [1.436, 2.483, 24.118], [7.975, 7.731, 24.491], [0.792, 5.886, 20.052], [5.533, 7.738, 24.555], [5.612, 8.019, 18.255], [10.441, 0.657, 19.254], [0.864, 9.552, 20.177], [0.029, 3.296, 17.115], [4.098, 4.235, 23.025], [6.687, 2.486, 24.122], [5.214, 9.483, 22.734], [6.305, 8.317, 20.059], [6.51, 3.862, 19.837], [6.724, 0.785, 20.091], [9.204, 7.856, 20.888], [6.924, 2.15, 17.503], [9.122, 9.499, 18.995], [0.283, 7.732, 24.55], [4.984, 4.264, 18.734], [5.538, 0.735, 24.548], [9.35, 7.729, 23.022], [5.531, 4.234, 24.554], [7.827, 9.411, 20.524], [4.104, 0.736, 23.022], [2.723, 7.731, 24.493], [6.682, 5.984, 24.126], [5.219, 2.487, 22.733], [7.828, 2.558, 20.493], [5.211, 5.986, 22.739], [2.88, 9.457, 20.189], [2.692, 9.482, 22.537], [2.832, 6.162, 20.226], [1.436, 7.662, 16.109], [5.732, 4.641, 14.437], [1.434, 9.479, 24.118], [2.133, 7.767, 19.021], [7.944, 9.482, 22.538], [2.807, 2.429, 20.232], [0.28, 4.23, 24.552], [9.355, 0.731, 23.02], [6.685, 9.483, 24.12], [7.933, 1.504, 15.317], [6.704, 9.719, 17.632], [1.431, 5.978, 24.122], [4.239, 9.681, 18.515], [5.694, 0.774, 18.36], [8.696, 6.289, 15.438], [2.165, 2.063, 16.142], [3.75, 4.255, 20.676], [9.212, 5.298, 18.317], [9.073, 2.36, 18.863], [1.731, 4.048, 16.61], [4.721, 1.04, 16.428], [6.404, 2.706, 15.552], [4.599, 5.75, 15.648], [9.83, 0.54, 17.162], [4.441, 6.22, 18.879], [7.984, 6.488, 12.811], [3.757, 4.352, 16.668], [2.328, 9.504, 16.18], [0.824, 2.315, 20.171], [8.132, 3.842, 16.049], [8.847, 2.182, 16.836], [0.245, 7.763, 14.558], [2.073, 0.697, 18.652], [1.467, 4.457, 14.721], [8.583, 9.189, 17.033], [8.916, 7.683, 14.073], [6.128, 4.905, 17.11], [7.986, 5.624, 16.994], [3.064, 6.656, 15.189], [2.938, 0.597, 16.911]]}, "structure_after_r2SCAN": {"cell_angstrom": [10.5, 10.5, 30.0], "elements": "O Si O O Si O O O O O O O Si Si O O Si Si O O Si O O O O O O Si Si O Si Si O Si Si Si O Si O O O Si Si O O O O O Si Si O O Si Si O O O O O O Si O O O O Si O O O O Si O O O O Hf O O Hf O O O O O O O Hf O O O O O O Hf O O O O Hf O O O Hf Hf O O Hf Hf O O O O O O O O Hf O Hf O Hf Hf O Hf O Hf O Hf O Hf Hf O Hf O O Hf O Hf Hf O O Hf O Hf O O O O O Ta O Sc Ta O O O O O O O Ta O O O Sc Ta O Ta O Ta", "tags": "11101010001001110000010010011111101100010101111100010010000101001011001012222211221111222121212211221211112221111112122212222121211121212221121111111111111111111111111111", "positions_angstrom": [[4.06, 3.95, 10.825], [2.134, 7.869, 12.105], [9.716, 2.666, 11.257], [10.174, 3.996, 5.445], [5.969, 1.439, 12.018], [6.128, 1.006, 5.922], [5.66, 1.555, 10.418], [4.032, 7.667, 8.546], [0.287, 7.834, 7.76], [8.171, 8.088, 8.11], [5.25, 0.114, 12.624], [9.475, 1.37, 5.836], [5.433, 10.312, 6.817], [3.137, 3.737, 9.636], [9.875, 8.47, 10.076], [9.956, 0.274, 11.202], [9.619, 8.668, 8.51], [2.504, 10.096, 7.078], [2.319, 4.42, 5.823], [2.261, 8.677, 6.276], [0.765, 8.012, 6.216], [6.982, 6.905, 10.218], [1.303, 0.606, 6.706], [10.314, 9.224, 5.605], [8.878, 8.86, 12.52], [5.412, 8.695, 6.499], [7.575, 3.194, 5.746], [1.88, 4.954, 13.308], [4.777, 9.152, 12.086], [3.478, 4.702, 13.331], [6.713, 6.705, 11.809], [8.806, 1.364, 11.097], [10.356, 4.653, 10.019], [4.936, 7.294, 7.242], [5.006, 4.333, 12.93], [0.526, 3.499, 10.893], [6.409, 2.52, 8.049], [6.594, 1.3, 9.11], [6.242, 6.45, 7.689], [1.73, 2.971, 9.842], [8.523, 5.543, 8.668], [10.034, 9.212, 11.508], [10.264, 0.127, 6.49], [8.107, 1.228, 9.634], [1.68, 6.448, 12.701], [3.449, 8.536, 12.801], [5.758, 5.406, 12.012], [5.938, 8.061, 12.28], [9.132, 2.937, 6.153], [0.816, 5.0, 6.077], [6.099, 10.469, 8.3], [2.41, 7.722, 10.497], [6.217, 2.586, 6.424], [9.75, 4.507, 8.542], [7.184, 7.467, 17.745], [9.269, 3.171, 7.757], [0.504, 5.069, 7.675], [4.152, 6.164, 6.365], [0.719, 6.55, 5.512], [4.4, 9.389, 10.517], [3.755, 4.588, 6.596], [1.233, 3.959, 12.22], [2.544, 9.824, 8.67], [3.454, 4.271, 8.16], [0.959, 8.949, 12.191], [7.463, 6.754, 8.682], [5.432, 2.735, 12.87], [7.59, 1.366, 12.169], [3.888, 0.28, 6.676], [4.923, 3.544, 6.097], [3.312, 8.677, 9.558], [9.679, 10.195, 7.952], [3.318, 0.864, 20.9], [2.292, 2.659, 22.571], [10.067, 2.651, 22.766], [3.697, 7.901, 23.061], [2.325, 0.902, 24.522], [7.576, 0.903, 24.522], [-0.344, 4.254, 19.358], [10.011, 8.182, 17.376], [10.06, 6.148, 22.77], [7.57, 4.402, 24.536], [1.749, 4.031, 18.676], [8.898, 4.149, 20.906], [3.932, 2.445, 18.805], [5.055, 7.371, 16.294], [8.944, 4.398, 23.061], [2.321, 4.4, 24.531], [-0.114, 0.896, 24.58], [0.947, 5.884, 16.993], [2.284, 6.145, 22.574], [8.797, 0.89, 20.934], [7.534, 6.145, 22.576], [-0.312, 7.936, 19.4], [7.543, 2.661, 22.575], [10.067, 9.646, 22.762], [7.901, 8.984, 15.079], [3.345, 7.964, 20.974], [1.034, 2.65, 24.153], [7.573, 7.899, 24.526], [0.446, 6.028, 20.058], [5.132, 7.905, 24.591], [5.283, 8.15, 18.25], [10.073, 0.788, 19.289], [0.482, 9.679, 20.226], [-0.314, 3.407, 17.101], [3.697, 4.402, 23.06], [6.285, 2.654, 24.158], [4.813, 9.65, 22.769], [5.94, 8.469, 20.051], [6.134, 3.967, 19.862], [6.37, 0.919, 20.149], [8.831, 8.006, 20.918], [6.581, 2.26, 17.585], [8.754, 9.623, 19.013], [-0.118, 7.899, 24.586], [4.604, 4.399, 18.775], [5.136, 0.902, 24.583], [8.948, 7.897, 23.058], [5.13, 4.402, 24.59], [7.468, 9.546, 20.558], [3.702, 0.904, 23.057], [2.321, 7.898, 24.528], [6.28, 6.151, 24.161], [4.818, 2.654, 22.768], [7.475, 2.705, 20.533], [4.81, 6.153, 22.775], [2.492, 9.619, 20.215], [2.291, 9.649, 22.573], [2.476, 6.33, 20.253], [1.161, 7.744, 16.249], [5.515, 4.63, 14.528], [1.033, 9.646, 24.153], [1.766, 7.923, 18.996], [7.543, 9.649, 22.574], [2.437, 2.577, 20.28], [-0.121, 4.397, 24.587], [8.954, 0.898, 23.056], [6.283, 9.65, 24.155], [7.555, 1.569, 15.392], [6.339, 9.864, 17.63], [1.029, 6.146, 24.157], [3.875, 9.848, 18.506], [5.35, 0.906, 18.445], [8.381, 6.374, 15.451], [1.838, 2.135, 16.214], [3.37, 4.416, 20.699], [8.861, 5.436, 18.34], [8.724, 2.513, 18.895], [1.418, 4.11, 16.654], [4.421, 1.216, 16.449], [5.982, 2.66, 15.661], [4.33, 5.81, 15.683], [9.469, 0.669, 17.208], [4.064, 6.371, 18.891], [7.964, 6.488, 12.781], [3.453, 4.438, 16.716], [2.043, 9.615, 16.199], [0.461, 2.454, 20.191], [7.756, 3.947, 16.125], [8.493, 2.318, 16.886], [0.074, 7.781, 14.615], [1.698, 0.789, 18.684], [1.296, 4.496, 14.726], [8.225, 9.33, 17.034], [8.768, 7.734, 14.104], [5.777, 5.061, 17.188], [7.638, 5.742, 17.011], [2.778, 6.721, 15.279], [2.643, 0.678, 16.978]]}, "run_times": ["melt and quench of 2 cells with the learned potential PET-MAD, 64 runs (170 atoms): 2,195 to 5,505 s each on 4 vCPUs (AMD EPYC, Intel Xeon).", "r²SCAN relaxation, 126 runs (170 atoms): 146 to 971 s each on 16 vCPUs (AMD EPYC, Intel Xeon).", "HSE06 single point, 4 runs (170 atoms): 446 to 531 s each on 16 vCPUs (AMD EPYC)."]}